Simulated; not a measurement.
{"formula": "Pd3Ag", "space_group": "Cmmm", "property": "a calculation that gave no result", "of": {"calculation": "the spins' linear response", "settings": {"transition": "Curie", "functional": "r2SCAN"}}, "method": {"name": "the spins' linear response, for the crystal as relaxed in r²SCAN", "program": "dft"}, "caution": "The crystal's structure or ground state is in some doubt; see the notes after the results.", "structure": {"cell": {"a": 5.553, "b": 8.033, "c": 2.77}, "sites": [["Pd", "2a", 0, 0, 0], ["Pd", "4f", 0.25, 0.25, 0.5], ["Ag", "2b", 0.5, 0, 0]], "relaxed_in": "r²SCAN", "starting_structure": "a calculated one, made by putting other elements into a structure from the Materials Project or the Crystallography Open Database and relaxing it with the learned potential PET-OMat"}, "ground_state": {"method": "r²SCAN", "program": "dft", "energy_above_hull_meV_per_atom": 5, "magnetic_order": "ferromagnetic", "kind_of_order_is_decided_in_this_method": false}, "notes_on_the_results": {"notes": ["The calculation in r²SCAN gave no ordering temperature. In this calculation the moments die, so there is nothing to couple.", "The remaining notes are on the crystal's structure and ground state.", "The magnetic order is undecided, since the lowest states are too close to rank with confidence. DFT often gives a metal weak moments that the real one lacks, so this one's may not be real."]}, "run_times": {"this_calculation": ["r²SCAN single point (4 atoms, 240 k-points, spin-polarised, light settings): 5 s on 4 vCPUs (AMD EPYC)."]}}